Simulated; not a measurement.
{"material": "amorphous SiTiO₄ on 4H-SiC", "family": "amorphous insulators on GaN and silicon carbide", "design": {"channel": "4H-SiC", "host": "Si", "guest": "Ti", "share": 0.5, "nitrogen": 0}, "what": "one periodic stack of amorphous SiTiO₄ and 4H-SiC(0001), with two interfaces", "formula": "Ti17C120H24O80Si137", "method": "Quenched from the melt with the learned potential PET-MAD, and partly relaxed in r²SCAN with the channel's inner planes held. The barriers use this stack's line-up, HSE06 edges for the channel, and dielectric-dependent PBE0 edges for the vibrating glass. The channel is two mirrored halves, whose backs are capped with hydrogen and face each other across a gap.", "check_against_measurements": {"summary": "Barriers for holes were compared with 18 photoemission values from three groups, mostly of simple oxides on GaN. A change of insulator within one group's values was 0.63 eV off, against 1.03 eV for predicting no change, but among the metal oxides alone it was hardly better than predicting no change. Barriers for electrons failed the same check (1.6 eV off, no better than no change), and oxynitrides, the interface's own dipole and the other properties are unchecked.", "properties": {"barrier for holes": {"bar": "missed, with an error in a change of 0.63 eV, where 0.5 was allowed and predicting no change gives 1.03", "least_change_taken_as_resolved": "0.65 eV"}}, "failed": {"barrier for electrons": "an error in a change of 1.63 eV, against a bar of 0.50 and 1.60 for predicting no change"}}, "caveats": ["The hybrid's gaps of these glasses can miss those of real films by about 2 eV either way. Silica's is 9.9 eV against a measured 8.9 (Afanas'ev and Stesmans, 2000), and MgO's barriers on GaN are 2.3 eV for holes and 0.1 for electrons, against a measured 1.2 and 2.8 (Supardan and colleagues, 2019)."], "caution": "Some of these results are doubtful; see the notes after them.", "against_photoemission": "This very pair wasn't compared. In the check's SiO₂ on 4H-SiC, the insulator's conduction edge over the channel's valence edge is 0.13 eV above one group's measured value, and the barrier for holes is 0.88 eV above one group's measured value. This design may miss by another amount.", "quench_ps": 13.8, "barriers_ev": {"electrons": 0.64, "holes": 2.801}, "r2scan_gap_at_one_k_point_ev": 2.135, "largest_force_left_ev_angstrom": 0.032, "structure_from_learned_potential": {"lattice_angstrom": [[9.228, 5.328, 0.0], [-9.228, 5.328, 0.0], [0.0, 0.0, 45.428]], "sites_fractional": [["Si", 0.9982, 0.496, 0.6036], ["Si", 0.1618, 0.8289, 0.6027], ["Si", 0.997, 0.9972, 0.6016], ["Si", 0.1616, 0.3237, 0.6032], ["Si", 0.3306, 0.6653, 0.6016], ["Si", 0.3284, 0.1641, 0.602], ["Si", 0.5002, 0.5018, 0.6035], ["Si", 0.6642, 0.8375, 0.6052], ["Si", 0.4936, 0.9945, 0.6025], ["Si", 0.6598, 0.3323, 0.6052], ["Si", 0.8329, 0.6647, 0.6041], ["Si", 0.8265, 0.1629, 0.6051], ["C", 0.1623, 0.6631, 0.5887], ["C", 0.3286, 0.9969, 0.5893], ["C", 0.1636, 0.163, 0.5874], ["C", 0.3295, 0.4956, 0.5905], ["C", 0.498, 0.8312, 0.5885], ["C", 0.4965, 0.3327, 0.5896], ["C", 0.6673, 0.6695, 0.5908], ["C", 0.8309, 1.0, 0.5898], ["C", 0.6616, 0.1657, 0.5907], ["C", 0.8301, 0.4962, 0.5905], ["C", 0.9968, 0.8299, 0.5891], ["C", 0.9963, 0.3288, 0.5906], ["Si", 0.1656, 0.666, 0.5475], ["Si", 0.3324, 0.9993, 0.5477], ["Si", 0.1662, 0.1663, 0.547], ["Si", 0.3326, 0.4988, 0.5481], ["Si", 0.5002, 0.8332, 0.5476], ["Si", 0.4997, 0.3333, 0.548], ["Si", 0.6671, 0.6678, 0.5486], ["Si", 0.8325, 0.0001, 0.5482], ["Si", 0.666, 0.1668, 0.5485], ["Si", 0.8325, 0.4991, 0.5484], ["Si", 0.9993, 0.8325, 0.5477], ["Si", 0.9991, 0.3321, 0.5484], ["C", 0.1667, 0.5, 0.5341], ["C", 0.3333, 0.8333, 0.5341], ["C", 0.1667, 1.0, 0.5341], ["C", 0.3333, 0.3333, 0.5341], ["C", 0.5, 0.6667, 0.5341], ["C", 0.5, 0.1667, 0.5341], ["C", 0.6667, 0.5, 0.5341], ["C", 0.8333, 0.8333, 0.5341], ["C", 0.6667, 1.0, 0.5341], ["C", 0.8333, 0.3333, 0.5341], ["C", 0.0, 0.6667, 0.5341], ["C", 0.0, 0.1667, 0.5341], ["Si", 0.1667, 0.5, 0.4924], ["Si", 0.3333, 0.8333, 0.4924], ["Si", 0.1667, 1.0, 0.4924], ["Si", 0.3333, 0.3333, 0.4924], ["Si", 0.5, 0.6667, 0.4924], ["Si", 0.5, 0.1667, 0.4924], ["Si", 0.6667, 0.5, 0.4924], ["Si", 0.8333, 0.8333, 0.4924], ["Si", 0.6667, 1.0, 0.4924], ["Si", 0.8333, 0.3333, 0.4924], ["Si", 0.0, 0.6667, 0.4924], ["Si", 0.0, 0.1667, 0.4924], ["C", 0.1667, 0.6667, 0.4785], ["C", 0.3333, 0.0, 0.4785], ["C", 0.1667, 0.1667, 0.4785], ["C", 0.3333, 0.5, 0.4785], ["C", 0.5, 0.8333, 0.4785], ["C", 0.5, 0.3333, 0.4785], ["C", 0.6667, 0.6667, 0.4785], ["C", 0.8333, 0.0, 0.4785], ["C", 0.6667, 0.1667, 0.4785], ["C", 0.8333, 0.5, 0.4785], ["C", 0.0, 0.8333, 0.4785], ["C", 0.0, 0.3333, 0.4785], ["Si", 0.1667, 0.6667, 0.437], ["Si", 0.3333, 0.0, 0.437], ["Si", 0.1667, 0.1667, 0.437], ["Si", 0.3333, 0.5, 0.437], ["Si", 0.5, 0.8333, 0.437], ["Si", 0.5, 0.3333, 0.437], ["Si", 0.6667, 0.6667, 0.437], ["Si", 0.8333, 0.0, 0.437], ["Si", 0.6667, 0.1667, 0.437], ["Si", 0.8333, 0.5, 0.437], ["Si", 0.0, 0.8333, 0.437], ["Si", 0.0, 0.3333, 0.437], ["C", 1.0, 0.5, 0.4232], ["C", 0.1667, 0.8333, 0.4232], ["C", 0.0, 0.0, 0.4232], ["C", 0.1667, 0.3333, 0.4232], ["C", 0.3333, 0.6667, 0.4232], ["C", 0.3333, 0.1667, 0.4232], ["C", 0.5, 0.5, 0.4232], ["C", 0.6667, 0.8333, 0.4232], ["C", 0.5, 1.0, 0.4232], ["C", 0.6667, 0.3333, 0.4232], ["C", 0.8333, 0.6667, 0.4232], ["C", 0.8333, 0.1667, 0.4232], ["Si", 1.0, 0.5, 0.3815], ["Si", 0.1667, 0.8333, 0.3815], ["Si", 0.0, 0.0, 0.3815], ["Si", 0.1667, 0.3333, 0.3815], ["Si", 0.3333, 0.6667, 0.3815], ["Si", 0.3333, 0.1667, 0.3815], ["Si", 0.5, 0.5, 0.3815], ["Si", 0.6667, 0.8333, 0.3815], ["Si", 0.5, 1.0, 0.3815], ["Si", 0.6667, 0.3333, 0.3815], ["Si", 0.8333, 0.6667, 0.3815], ["Si", 0.8333, 0.1667, 0.3815], ["C", 0.1667, 0.6667, 0.3677], ["C", 0.3333, 0.0, 0.3677], ["C", 0.1667, 0.1667, 0.3677], ["C", 0.3333, 0.5, 0.3677], ["C", 0.5, 0.8333, 0.3677], ["C", 0.5, 0.3333, 0.3677], ["C", 0.6667, 0.6667, 0.3677], ["C", 0.8333, 0.0, 0.3677], ["C", 0.6667, 0.1667, 0.3677], ["C", 0.8333, 0.5, 0.3677], ["C", 0.0, 0.8333, 0.3677], ["C", 0.0, 0.3333, 0.3677], ["H", 0.1667, 0.6667, 0.3441], ["H", 0.3333, 0.0, 0.3441], ["H", 0.1667, 0.1667, 0.3441], ["H", 0.3333, 0.5, 0.3441], ["H", 0.5, 0.8333, 0.3441], ["H", 0.5, 0.3333, 0.3441], ["H", 0.6667, 0.6667, 0.3441], ["H", 0.8333, 0.0, 0.3441], ["H", 0.6667, 0.1667, 0.3441], ["H", 0.8333, 0.5, 0.3441], ["H", 0.0, 0.8333, 0.3441], ["H", 0.0, 0.3333, 0.3441], ["Si", 0.0028, 0.5044, 0.002], ["Si", 0.1664, 0.8347, 0.0005], ["Si", 0.9942, 0.0017, 0.9965], ["Si", 0.1678, 0.3395, 0.9997], ["Si", 0.3324, 0.6656, 0.9996], ["Si", 0.3418, 0.1688, 0.9969], ["Si", 0.4952, 0.5018, 0.9986], ["Si", 0.669, 0.8392, 0.9979], ["Si", 0.502, 0.0009, 0.0015], ["Si", 0.6679, 0.3375, 0.002], ["Si", 0.8352, 0.6684, 0.9999], ["Si", 0.8348, 0.1781, 0.0016], ["C", 0.1693, 0.6707, 0.0148], ["C", 0.3338, 0.0017, 0.0132], ["C", 0.1686, 0.1668, 0.0096], ["C", 0.3333, 0.5016, 0.0148], ["C", 0.5015, 0.8337, 0.0129], ["C", 0.4991, 0.3364, 0.0132], ["C", 0.6669, 0.6695, 0.0116], ["C", 0.8336, 0.0061, 0.0127], ["C", 0.666, 0.1695, 0.0155], ["C", 0.8338, 0.5026, 0.0148], ["C", 0.9994, 0.8385, 0.0131], ["C", 0.0028, 0.338, 0.0149], ["Si", 0.1675, 0.6674, 0.0558], ["Si", 0.3331, 0.0005, 0.0552], ["Si", 0.1673, 0.1661, 0.0539], ["Si", 0.3333, 0.5002, 0.0555], ["Si", 0.5004, 0.833, 0.055], ["Si", 0.499, 0.3337, 0.0551], ["Si", 0.6664, 0.6671, 0.0545], ["Si", 0.8335, 0.0007, 0.0549], ["Si", 0.6666, 0.167, 0.0563], ["Si", 0.8333, 0.5006, 0.0559], ["Si", 0.9998, 0.8348, 0.055], ["Si", 0.0009, 0.3344, 0.056], ["C", 0.1667, 0.5, 0.0692], ["C", 0.3333, 0.8333, 0.0692], ["C", 0.1667, 1.0, 0.0692], ["C", 0.3333, 0.3333, 0.0692], ["C", 0.5, 0.6667, 0.0692], ["C", 0.5, 0.1667, 0.0692], ["C", 0.6667, 0.5, 0.0692], ["C", 0.8333, 0.8333, 0.0692], ["C", 0.6667, 1.0, 0.0692], ["C", 0.8333, 0.3333, 0.0692], ["C", 0.0, 0.6667, 0.0692], ["C", 0.0, 0.1667, 0.0692], ["Si", 0.1667, 0.5, 0.1109], ["Si", 0.3333, 0.8333, 0.1109], ["Si", 0.1667, 1.0, 0.1109], ["Si", 0.3333, 0.3333, 0.1109], ["Si", 0.5, 0.6667, 0.1109], ["Si", 0.5, 0.1667, 0.1109], ["Si", 0.6667, 0.5, 0.1109], ["Si", 0.8333, 0.8333, 0.1109], ["Si", 0.6667, 1.0, 0.1109], ["Si", 0.8333, 0.3333, 0.1109], ["Si", 0.0, 0.6667, 0.1109], ["Si", 0.0, 0.1667, 0.1109], ["C", 0.1667, 0.6667, 0.1247], ["C", 0.3333, 0.0, 0.1247], ["C", 0.1667, 0.1667, 0.1247], ["C", 0.3333, 0.5, 0.1247], ["C", 0.5, 0.8333, 0.1247], ["C", 0.5, 0.3333, 0.1247], ["C", 0.6667, 0.6667, 0.1247], ["C", 0.8333, 0.0, 0.1247], ["C", 0.6667, 0.1667, 0.1247], ["C", 0.8333, 0.5, 0.1247], ["C", 0.0, 0.8333, 0.1247], ["C", 0.0, 0.3333, 0.1247], ["Si", 0.1667, 0.6667, 0.1663], ["Si", 0.3333, 0.0, 0.1663], ["Si", 0.1667, 0.1667, 0.1663], ["Si", 0.3333, 0.5, 0.1663], ["Si", 0.5, 0.8333, 0.1663], ["Si", 0.5, 0.3333, 0.1663], ["Si", 0.6667, 0.6667, 0.1663], ["Si", 0.8333, 0.0, 0.1663], ["Si", 0.6667, 0.1667, 0.1663], ["Si", 0.8333, 0.5, 0.1663], ["Si", 0.0, 0.8333, 0.1663], ["Si", 0.0, 0.3333, 0.1663], ["C", 1.0, 0.5, 0.18], ["C", 0.1667, 0.8333, 0.18], ["C", 0.0, 0.0, 0.18], ["C", 0.1667, 0.3333, 0.18], ["C", 0.3333, 0.6667, 0.18], ["C", 0.3333, 0.1667, 0.18], ["C", 0.5, 0.5, 0.18], ["C", 0.6667, 0.8333, 0.18], ["C", 0.5, 1.0, 0.18], ["C", 0.6667, 0.3333, 0.18], ["C", 0.8333, 0.6667, 0.18], ["C", 0.8333, 0.1667, 0.18], ["Si", 1.0, 0.5, 0.2217], ["Si", 0.1667, 0.8333, 0.2217], ["Si", 0.0, 0.0, 0.2217], ["Si", 0.1667, 0.3333, 0.2217], ["Si", 0.3333, 0.6667, 0.2217], ["Si", 0.3333, 0.1667, 0.2217], ["Si", 0.5, 0.5, 0.2217], ["Si", 0.6667, 0.8333, 0.2217], ["Si", 0.5, 1.0, 0.2217], ["Si", 0.6667, 0.3333, 0.2217], ["Si", 0.8333, 0.6667, 0.2217], ["Si", 0.8333, 0.1667, 0.2217], ["C", 0.1667, 0.6667, 0.2356], ["C", 0.3333, 0.0, 0.2356], ["C", 0.1667, 0.1667, 0.2356], ["C", 0.3333, 0.5, 0.2356], ["C", 0.5, 0.8333, 0.2356], ["C", 0.5, 0.3333, 0.2356], ["C", 0.6667, 0.6667, 0.2356], ["C", 0.8333, 0.0, 0.2356], ["C", 0.6667, 0.1667, 0.2356], ["C", 0.8333, 0.5, 0.2356], ["C", 0.0, 0.8333, 0.2356], ["C", 0.0, 0.3333, 0.2356], ["H", 0.1667, 0.6667, 0.2591], ["H", 0.3333, 0.0, 0.2591], ["H", 0.1667, 0.1667, 0.2591], ["H", 0.3333, 0.5, 0.2591], ["H", 0.5, 0.8333, 0.2591], ["H", 0.5, 0.3333, 0.2591], ["H", 0.6667, 0.6667, 0.2591], ["H", 0.8333, 0.0, 0.2591], ["H", 0.6667, 0.1667, 0.2591], ["H", 0.8333, 0.5, 0.2591], ["H", 0.0, 0.8333, 0.2591], ["H", 0.0, 0.3333, 0.2591], ["O", 0.9059, 0.3626, 0.9125], ["Si", 0.0428, 0.0063, 0.7657], ["Ti", 0.3189, 0.36, 0.774], ["O", 0.166, 0.358, 0.9643], ["Ti", 0.5945, 0.1497, 0.7613], ["O", 0.5894, 0.1119, 0.6866], ["Si", 0.8193, 0.9403, 0.9384], ["O", 0.016, 0.8286, 0.6922], ["O", 0.9122, 0.5245, 0.692], ["O", 0.1683, 0.8334, 0.8732], ["O", 0.8013, 0.8444, 0.9091], ["O", 0.3035, 0.6492, 0.7457], ["O", 0.3215, 0.6031, 0.9061], ["Si", 0.6529, 0.4762, 0.7348], ["O", 0.7802, 0.0199, 0.6992], ["O", 0.549, 0.8492, 0.8776], ["O", 0.307, 0.1601, 0.638], ["O", 0.2433, 0.0924, 0.8949], ["Si", 0.9197, 0.5089, 0.897], ["O", 0.4745, 0.1662, 0.7339], ["O", 0.0096, 0.5429, 0.8668], ["Ti", 0.2274, 0.157, 0.8266], ["O", 0.4614, 0.5206, 0.7933], ["Si", 0.5352, 0.1697, 0.9513], ["O", 0.0029, 0.533, 0.7523], ["O", 0.4747, 0.8315, 0.6863], ["O", 0.9913, 0.368, 0.7135], ["O", 0.8525, 0.6651, 0.6402], ["O", 0.0386, 0.727, 0.8249], ["Ti", 0.6265, 0.0557, 0.8807], ["O", 0.6419, 0.3433, 0.6411], ["O", 0.649, 0.4495, 0.831], ["Si", 0.304, 0.2639, 0.8882], ["O", 0.3451, 0.0816, 0.8432], ["O", 0.0088, 0.6489, 0.9179], ["O", 0.7853, 0.0248, 0.8639], ["O", 0.1587, 0.8159, 0.6391], ["O", 0.269, 0.6838, 0.8462], ["O", 0.2272, 0.4562, 0.6825], ["Si", 0.124, 0.6958, 0.8515], ["O", 0.6702, 0.5277, 0.7006], ["O", 0.4743, 0.9426, 0.7352], ["Si", 0.8107, 0.2218, 0.9325], ["O", 0.4776, 0.3347, 0.8822], ["O", 0.07, 0.9903, 0.8368], ["O", 0.6365, 0.1662, 0.8509], ["O", 0.6545, 0.8449, 0.7438], ["O", 0.8414, 0.2169, 0.9667], ["O", 0.7317, 0.3732, 0.733], ["Ti", 0.477, 0.7639, 0.7267], ["O", 0.807, 0.1545, 0.641], ["Ti", 0.9941, 0.6922, 0.6672], ["Ti", 0.6735, 0.0124, 0.6671], ["Ti", 0.57, 0.4286, 0.6672], ["O", 0.1473, 0.8144, 0.9644], ["Ti", 0.1461, 0.4783, 0.751], ["O", 0.4716, 0.4973, 0.9628], ["O", 0.2775, 0.3463, 0.914], ["O", 0.0052, 0.4942, 0.6398], ["O", 0.6401, 0.1788, 0.9221], ["O", 0.8597, 0.6673, 0.964], ["O", 0.6646, 0.865, 0.6403], ["O", 0.153, 0.1488, 0.7857], ["Si", 0.1577, 0.1449, 0.6522], ["O", 0.4714, 0.6005, 0.7105], ["O", 0.3296, 0.6508, 0.9642], ["O", 0.436, 0.0012, 0.8895], ["Ti", 0.5328, 0.1895, 0.8197], ["Si", 0.3408, 0.4406, 0.704], ["O", 0.6476, 0.3064, 0.7875], ["Ti", 0.3357, 0.8116, 0.6611], ["Si", 0.006, 0.6669, 0.9524], ["Ti", 0.0741, 0.4771, 0.6772], ["O", 0.4027, 0.2686, 0.8036], ["O", 0.383, 0.1659, 0.9605], ["Si", 0.4605, 0.0465, 0.7106], ["O", 0.9325, 0.0382, 0.7477], ["O", 0.14, 0.9878, 0.7398], ["Si", 0.9013, 0.4496, 0.7246], ["O", 0.9633, 0.9934, 0.9599], ["O", 0.6841, 0.8558, 0.9616], ["O", 0.8166, 0.7714, 0.8419], ["O", 0.4933, 0.393, 0.7506], ["O", 0.3981, 0.343, 0.6873], ["O", 0.9619, 0.8681, 0.7877], ["O", 0.2386, 0.2774, 0.8559], ["Ti", 0.7349, 0.8447, 0.871], ["O", 0.7496, 0.1304, 0.751], ["O", 0.5157, 0.0207, 0.9656], ["Ti", 0.3173, 0.4922, 0.9418], ["Ti", 0.627, 0.4954, 0.8676], ["O", 0.0168, 0.006, 0.6374], ["Si", 0.2958, 0.9979, 0.8761], ["Ti", 0.396, 0.6649, 0.8722], ["O", 0.8106, 0.0764, 0.9215], ["Ti", 0.6016, 0.4713, 0.7916], ["O", 0.4984, 0.0467, 0.7954], ["O", 0.734, 0.5848, 0.7626], ["O", 0.7671, 0.5, 0.8908], ["O", 0.328, 0.6732, 0.6373], ["O", 0.0026, 0.5241, 0.9664], ["O", 0.1674, 0.6749, 0.6828], ["Si", 0.9657, 0.8308, 0.8227], ["O", 0.1804, 0.4124, 0.7842], ["O", 0.1453, 0.1087, 0.6869], ["O", 0.1504, 0.2864, 0.6391], ["O", 0.2462, 0.37, 0.7343], ["Si", 0.1514, 0.9784, 0.7047], ["O", 0.5166, 0.5137, 0.6395], ["O", 0.6592, 0.3229, 0.9658], ["Si", 0.7787, 0.0097, 0.7353], ["O", 0.5545, 0.6244, 0.8676], ["O", 0.4754, 0.9734, 0.6382], ["O", 0.2991, 0.9732, 0.6947]]}, "structure_after_r2scan": {"lattice_angstrom": [[9.228, 5.328, 0.0], [-9.228, 5.328, 0.0], [0.0, 0.0, 45.428]], "sites_fractional": [["Si", 0.0011, 0.4968, 0.6035], ["Si", 0.1647, 0.8284, 0.6028], ["Si", 0.9985, 0.9964, 0.6018], ["Si", 0.163, 0.3232, 0.6034], ["Si", 0.3326, 0.6644, 0.6015], ["Si", 0.33, 0.1636, 0.6019], ["Si", 0.5023, 0.5011, 0.6038], ["Si", 0.6664, 0.8362, 0.6049], ["Si", 0.4962, 0.9943, 0.6026], ["Si", 0.6622, 0.3317, 0.605], ["Si", 0.8349, 0.6636, 0.6042], ["Si", 0.829, 0.1625, 0.6049], ["C", 0.1648, 0.6632, 0.5886], ["C", 0.331, 0.9969, 0.5896], ["C", 0.1648, 0.1626, 0.5876], ["C", 0.3312, 0.4947, 0.5907], ["C", 0.4997, 0.8306, 0.5886], ["C", 0.4981, 0.3321, 0.5898], ["C", 0.6691, 0.6684, 0.5909], ["C", 0.8328, 0.9994, 0.5897], ["C", 0.6636, 0.1651, 0.5908], ["C", 0.8323, 0.4959, 0.5905], ["C", 0.9987, 0.8294, 0.5896], ["C", 0.9982, 0.329, 0.5908], ["Si", 0.166, 0.6661, 0.5475], ["Si", 0.3327, 0.9992, 0.5478], ["Si", 0.1662, 0.1662, 0.5471], ["Si", 0.3328, 0.4985, 0.5482], ["Si", 0.5004, 0.833, 0.5476], ["Si", 0.4999, 0.3333, 0.5481], ["Si", 0.6675, 0.6676, 0.5486], ["Si", 0.8329, 1.0, 0.5482], ["Si", 0.6662, 0.1666, 0.5485], ["Si", 0.8329, 0.499, 0.5484], ["Si", 0.9995, 0.8323, 0.5479], ["Si", 0.9994, 0.3321, 0.5484], ["C", 0.1667, 0.5, 0.5341], ["C", 0.3333, 0.8333, 0.5341], ["C", 0.1667, 1.0, 0.5341], ["C", 0.3333, 0.3333, 0.5341], ["C", 0.5, 0.6667, 0.5341], ["C", 0.5, 0.1667, 0.5341], ["C", 0.6667, 0.5, 0.5341], ["C", 0.8333, 0.8333, 0.5341], ["C", 0.6667, 1.0, 0.5341], ["C", 0.8333, 0.3333, 0.5341], ["C", 0.0, 0.6667, 0.5341], ["C", 0.0, 0.1667, 0.5341], ["Si", 0.1667, 0.5, 0.4924], ["Si", 0.3333, 0.8333, 0.4924], ["Si", 0.1667, 1.0, 0.4924], ["Si", 0.3333, 0.3333, 0.4924], ["Si", 0.5, 0.6667, 0.4924], ["Si", 0.5, 0.1667, 0.4924], ["Si", 0.6667, 0.5, 0.4924], ["Si", 0.8333, 0.8333, 0.4924], ["Si", 0.6667, 1.0, 0.4924], ["Si", 0.8333, 0.3333, 0.4924], ["Si", 0.0, 0.6667, 0.4924], ["Si", 0.0, 0.1667, 0.4924], ["C", 0.1667, 0.6667, 0.4785], ["C", 0.3333, 0.0, 0.4785], ["C", 0.1667, 0.1667, 0.4785], ["C", 0.3333, 0.5, 0.4785], ["C", 0.5, 0.8333, 0.4785], ["C", 0.5, 0.3333, 0.4785], ["C", 0.6667, 0.6667, 0.4785], ["C", 0.8333, 0.0, 0.4785], ["C", 0.6667, 0.1667, 0.4785], ["C", 0.8333, 0.5, 0.4785], ["C", 0.0, 0.8333, 0.4785], ["C", 0.0, 0.3333, 0.4785], ["Si", 0.1667, 0.6667, 0.437], ["Si", 0.3333, 0.0, 0.437], ["Si", 0.1667, 0.1667, 0.437], ["Si", 0.3333, 0.5, 0.437], ["Si", 0.5, 0.8333, 0.437], ["Si", 0.5, 0.3333, 0.437], ["Si", 0.6667, 0.6667, 0.437], ["Si", 0.8333, 0.0, 0.437], ["Si", 0.6667, 0.1667, 0.437], ["Si", 0.8333, 0.5, 0.437], ["Si", 0.0, 0.8333, 0.437], ["Si", 0.0, 0.3333, 0.437], ["C", 1.0, 0.5, 0.4232], ["C", 0.1667, 0.8333, 0.4232], ["C", 0.0, 0.0, 0.4232], ["C", 0.1667, 0.3333, 0.4232], ["C", 0.3333, 0.6667, 0.4232], ["C", 0.3333, 0.1667, 0.4232], ["C", 0.5, 0.5, 0.4232], ["C", 0.6667, 0.8333, 0.4232], ["C", 0.5, 1.0, 0.4232], ["C", 0.6667, 0.3333, 0.4232], ["C", 0.8333, 0.6667, 0.4232], ["C", 0.8333, 0.1667, 0.4232], ["Si", 1.0, 0.5, 0.3815], ["Si", 0.1667, 0.8333, 0.3815], ["Si", 0.0, 0.0, 0.3815], ["Si", 0.1667, 0.3333, 0.3815], ["Si", 0.3333, 0.6667, 0.3815], ["Si", 0.3333, 0.1667, 0.3815], ["Si", 0.5, 0.5, 0.3815], ["Si", 0.6667, 0.8333, 0.3815], ["Si", 0.5, 1.0, 0.3815], ["Si", 0.6667, 0.3333, 0.3815], ["Si", 0.8333, 0.6667, 0.3815], ["Si", 0.8333, 0.1667, 0.3815], ["C", 0.1667, 0.6667, 0.3677], ["C", 0.3333, 0.0, 0.3677], ["C", 0.1667, 0.1667, 0.3677], ["C", 0.3333, 0.5, 0.3677], ["C", 0.5, 0.8333, 0.3677], ["C", 0.5, 0.3333, 0.3677], ["C", 0.6667, 0.6667, 0.3677], ["C", 0.8333, 0.0, 0.3677], ["C", 0.6667, 0.1667, 0.3677], ["C", 0.8333, 0.5, 0.3677], ["C", 0.0, 0.8333, 0.3677], ["C", 0.0, 0.3333, 0.3677], ["H", 0.1667, 0.6667, 0.3441], ["H", 0.3333, 0.0, 0.3441], ["H", 0.1667, 0.1667, 0.3441], ["H", 0.3333, 0.5, 0.3441], ["H", 0.5, 0.8333, 0.3441], ["H", 0.5, 0.3333, 0.3441], ["H", 0.6667, 0.6667, 0.3441], ["H", 0.8333, 0.0, 0.3441], ["H", 0.6667, 0.1667, 0.3441], ["H", 0.8333, 0.5, 0.3441], ["H", 0.0, 0.8333, 0.3441], ["H", 0.0, 0.3333, 0.3441], ["Si", 0.0023, 0.5035, 0.0022], ["Si", 0.1667, 0.8342, 0.0006], ["Si", 0.9937, 0.0017, 0.9966], ["Si", 0.1678, 0.3385, 0.9996], ["Si", 0.3323, 0.6644, 0.9992], ["Si", 0.3417, 0.1688, 0.9973], ["Si", 0.496, 0.5005, 0.999], ["Si", 0.6687, 0.8382, 0.998], ["Si", 0.5021, 0.0013, 0.0014], ["Si", 0.6682, 0.3376, 0.0027], ["Si", 0.8361, 0.668, 0.9997], ["Si", 0.8342, 0.1763, 0.0015], ["C", 0.1696, 0.6699, 0.0147], ["C", 0.3336, 0.0011, 0.0133], ["C", 0.1683, 0.1664, 0.0096], ["C", 0.3334, 0.5009, 0.0147], ["C", 0.5011, 0.8333, 0.0125], ["C", 0.4992, 0.3361, 0.0138], ["C", 0.6675, 0.669, 0.0114], ["C", 0.8331, 0.0052, 0.0128], ["C", 0.6666, 0.1691, 0.0156], ["C", 0.8342, 0.5027, 0.015], ["C", 0.9996, 0.8386, 0.013], ["C", 0.0025, 0.3369, 0.0147], ["Si", 0.1677, 0.6672, 0.0556], ["Si", 0.3329, 0.0002, 0.0552], ["Si", 0.1672, 0.1659, 0.0539], ["Si", 0.3332, 0.5, 0.0555], ["Si", 0.5002, 0.8329, 0.0549], ["Si", 0.4988, 0.3336, 0.0553], ["Si", 0.6666, 0.6669, 0.0545], ["Si", 0.8332, 0.0006, 0.0549], ["Si", 0.6667, 0.1668, 0.0562], ["Si", 0.8333, 0.5006, 0.056], ["Si", 0.9997, 0.8348, 0.0549], ["Si", 0.0009, 0.3342, 0.0558], ["C", 0.1667, 0.5, 0.0692], ["C", 0.3333, 0.8333, 0.0692], ["C", 0.1667, 1.0, 0.0692], ["C", 0.3333, 0.3333, 0.0692], ["C", 0.5, 0.6667, 0.0692], ["C", 0.5, 0.1667, 0.0692], ["C", 0.6667, 0.5, 0.0692], ["C", 0.8333, 0.8333, 0.0692], ["C", 0.6667, 1.0, 0.0692], ["C", 0.8333, 0.3333, 0.0692], ["C", 0.0, 0.6667, 0.0692], ["C", 0.0, 0.1667, 0.0692], ["Si", 0.1667, 0.5, 0.1109], ["Si", 0.3333, 0.8333, 0.1109], ["Si", 0.1667, 1.0, 0.1109], ["Si", 0.3333, 0.3333, 0.1109], ["Si", 0.5, 0.6667, 0.1109], ["Si", 0.5, 0.1667, 0.1109], ["Si", 0.6667, 0.5, 0.1109], ["Si", 0.8333, 0.8333, 0.1109], ["Si", 0.6667, 1.0, 0.1109], ["Si", 0.8333, 0.3333, 0.1109], ["Si", 0.0, 0.6667, 0.1109], ["Si", 0.0, 0.1667, 0.1109], ["C", 0.1667, 0.6667, 0.1247], ["C", 0.3333, 0.0, 0.1247], ["C", 0.1667, 0.1667, 0.1247], ["C", 0.3333, 0.5, 0.1247], ["C", 0.5, 0.8333, 0.1247], ["C", 0.5, 0.3333, 0.1247], ["C", 0.6667, 0.6667, 0.1247], ["C", 0.8333, 0.0, 0.1247], ["C", 0.6667, 0.1667, 0.1247], ["C", 0.8333, 0.5, 0.1247], ["C", 0.0, 0.8333, 0.1247], ["C", 0.0, 0.3333, 0.1247], ["Si", 0.1667, 0.6667, 0.1663], ["Si", 0.3333, 0.0, 0.1663], ["Si", 0.1667, 0.1667, 0.1663], ["Si", 0.3333, 0.5, 0.1663], ["Si", 0.5, 0.8333, 0.1663], ["Si", 0.5, 0.3333, 0.1663], ["Si", 0.6667, 0.6667, 0.1663], ["Si", 0.8333, 0.0, 0.1663], ["Si", 0.6667, 0.1667, 0.1663], ["Si", 0.8333, 0.5, 0.1663], ["Si", 0.0, 0.8333, 0.1663], ["Si", 0.0, 0.3333, 0.1663], ["C", 1.0, 0.5, 0.18], ["C", 0.1667, 0.8333, 0.18], ["C", 0.0, 0.0, 0.18], ["C", 0.1667, 0.3333, 0.18], ["C", 0.3333, 0.6667, 0.18], ["C", 0.3333, 0.1667, 0.18], ["C", 0.5, 0.5, 0.18], ["C", 0.6667, 0.8333, 0.18], ["C", 0.5, 1.0, 0.18], ["C", 0.6667, 0.3333, 0.18], ["C", 0.8333, 0.6667, 0.18], ["C", 0.8333, 0.1667, 0.18], ["Si", 1.0, 0.5, 0.2217], ["Si", 0.1667, 0.8333, 0.2217], ["Si", 0.0, 0.0, 0.2217], ["Si", 0.1667, 0.3333, 0.2217], ["Si", 0.3333, 0.6667, 0.2217], ["Si", 0.3333, 0.1667, 0.2217], ["Si", 0.5, 0.5, 0.2217], ["Si", 0.6667, 0.8333, 0.2217], ["Si", 0.5, 1.0, 0.2217], ["Si", 0.6667, 0.3333, 0.2217], ["Si", 0.8333, 0.6667, 0.2217], ["Si", 0.8333, 0.1667, 0.2217], ["C", 0.1667, 0.6667, 0.2356], ["C", 0.3333, 0.0, 0.2356], ["C", 0.1667, 0.1667, 0.2356], ["C", 0.3333, 0.5, 0.2356], ["C", 0.5, 0.8333, 0.2356], ["C", 0.5, 0.3333, 0.2356], ["C", 0.6667, 0.6667, 0.2356], ["C", 0.8333, 0.0, 0.2356], ["C", 0.6667, 0.1667, 0.2356], ["C", 0.8333, 0.5, 0.2356], ["C", 0.0, 0.8333, 0.2356], ["C", 0.0, 0.3333, 0.2356], ["H", 0.1667, 0.6667, 0.2591], ["H", 0.3333, 0.0, 0.2591], ["H", 0.1667, 0.1667, 0.2591], ["H", 0.3333, 0.5, 0.2591], ["H", 0.5, 0.8333, 0.2591], ["H", 0.5, 0.3333, 0.2591], ["H", 0.6667, 0.6667, 0.2591], ["H", 0.8333, 0.0, 0.2591], ["H", 0.6667, 0.1667, 0.2591], ["H", 0.8333, 0.5, 0.2591], ["H", 0.0, 0.8333, 0.2591], ["H", 0.0, 0.3333, 0.2591], ["O", 0.9113, 0.3575, 0.9125], ["Si", 0.0606, 0.003, 0.765], ["Ti", 0.3377, 0.3549, 0.7737], ["O", 0.1684, 0.3552, 0.964], ["Ti", 0.6134, 0.1475, 0.7607], ["O", 0.6022, 0.1089, 0.6869], ["Si", 0.8169, 0.9372, 0.9383], ["O", 0.0284, 0.8235, 0.6916], ["O", 0.9263, 0.5177, 0.6915], ["O", 0.1916, 0.8293, 0.8722], ["O", 0.8084, 0.8427, 0.9095], ["O", 0.3194, 0.6476, 0.7455], ["O", 0.3462, 0.6038, 0.9052], ["Si", 0.6739, 0.4755, 0.7345], ["O", 0.7915, 0.0122, 0.6987], ["O", 0.5717, 0.8431, 0.8736], ["O", 0.308, 0.1593, 0.6379], ["O", 0.2652, 0.0838, 0.8954], ["Si", 0.9344, 0.5072, 0.897], ["O", 0.4871, 0.1615, 0.7347], ["O", 0.0289, 0.5395, 0.8676], ["Ti", 0.251, 0.1519, 0.8262], ["O", 0.4793, 0.5133, 0.794], ["Si", 0.537, 0.1745, 0.9517], ["O", 0.017, 0.5219, 0.7519], ["O", 0.4832, 0.8264, 0.6862], ["O", 0.0119, 0.3652, 0.7124], ["O", 0.8533, 0.6595, 0.6407], ["O", 0.0577, 0.7188, 0.8243], ["Ti", 0.6506, 0.0459, 0.8793], ["O", 0.6479, 0.3421, 0.6411], ["O", 0.6547, 0.4301, 0.8317], ["Si", 0.3165, 0.2548, 0.8895], ["O", 0.3721, 0.082, 0.8435], ["O", 0.0196, 0.6478, 0.9179], ["O", 0.8115, 0.0192, 0.8634], ["O", 0.164, 0.8133, 0.6394], ["O", 0.2851, 0.6727, 0.8452], ["O", 0.2492, 0.4593, 0.6826], ["Si", 0.143, 0.689, 0.8511], ["O", 0.6927, 0.5335, 0.7011], ["O", 0.4894, 0.9402, 0.7348], ["Si", 0.8054, 0.219, 0.9325], ["O", 0.4925, 0.3298, 0.8862], ["O", 0.0961, 0.9833, 0.8361], ["O", 0.6631, 0.1627, 0.8503], ["O", 0.6692, 0.8428, 0.7443], ["O", 0.8409, 0.2098, 0.9661], ["O", 0.7478, 0.3679, 0.7324], ["Ti", 0.4934, 0.7631, 0.7263], ["O", 0.8133, 0.1541, 0.641], ["Ti", 0.0004, 0.6838, 0.6661], ["Ti", 0.6843, 0.0098, 0.6666], ["Ti", 0.5905, 0.4388, 0.6667], ["O", 0.1491, 0.8135, 0.9645], ["Ti", 0.1652, 0.4754, 0.7506], ["O", 0.4736, 0.4931, 0.963], ["O", 0.2788, 0.3351, 0.914], ["O", 0.0126, 0.5011, 0.6399], ["O", 0.6412, 0.1886, 0.9227], ["O", 0.8628, 0.6668, 0.9638], ["O", 0.669, 0.8617, 0.6402], ["O", 0.1719, 0.1443, 0.7851], ["Si", 0.1596, 0.1437, 0.6521], ["O", 0.4916, 0.6008, 0.7107], ["O", 0.3304, 0.6455, 0.9637], ["O", 0.46, 0.9913, 0.8884], ["Ti", 0.5588, 0.1875, 0.8195], ["Si", 0.3616, 0.441, 0.7038], ["O", 0.6714, 0.304, 0.7874], ["Ti", 0.3448, 0.8114, 0.6613], ["Si", 0.009, 0.6662, 0.9523], ["Ti", 0.0941, 0.4763, 0.6758], ["O", 0.422, 0.2598, 0.8021], ["O", 0.3844, 0.169, 0.961], ["Si", 0.4727, 0.0441, 0.7106], ["O", 0.9478, 0.034, 0.7477], ["O", 0.1558, 0.9844, 0.7389], ["Si", 0.9176, 0.4417, 0.7236], ["O", 0.9609, 0.9954, 0.9598], ["O", 0.6825, 0.8526, 0.9615], ["O", 0.8387, 0.7671, 0.8408], ["O", 0.5142, 0.392, 0.7505], ["O", 0.4212, 0.344, 0.6878], ["O", 0.9829, 0.8639, 0.787], ["O", 0.2612, 0.2689, 0.8561], ["Ti", 0.7558, 0.8375, 0.8699], ["O", 0.7685, 0.1288, 0.7501], ["O", 0.5167, 0.0243, 0.9656], ["Ti", 0.3224, 0.4874, 0.9419], ["Ti", 0.6357, 0.4823, 0.8681], ["O", 0.0179, 0.0054, 0.6378], ["Si", 0.3208, 0.9932, 0.8757], ["Ti", 0.4148, 0.657, 0.8707], ["O", 0.7945, 0.0674, 0.9204], ["Ti", 0.62, 0.4644, 0.7917], ["O", 0.5231, 0.0441, 0.7951], ["O", 0.7541, 0.5791, 0.7633], ["O", 0.7841, 0.5014, 0.89], ["O", 0.3309, 0.6703, 0.6373], ["O", 0.0022, 0.5222, 0.9665], ["O", 0.179, 0.6707, 0.6832], ["Si", 0.9881, 0.8255, 0.8218], ["O", 0.201, 0.4081, 0.7837], ["O", 0.1561, 0.1075, 0.6869], ["O", 0.1498, 0.2859, 0.6397], ["O", 0.2669, 0.369, 0.7341], ["Si", 0.1624, 0.9747, 0.7036], ["O", 0.5213, 0.5134, 0.6398], ["O", 0.6607, 0.3257, 0.9667], ["Si", 0.7946, 0.0052, 0.7347], ["O", 0.5733, 0.6168, 0.8667], ["O", 0.4822, 0.9728, 0.6385], ["O", 0.312, 0.9709, 0.6943]]}, "definitions": "The barrier for holes is the channel's valence edge less the insulator's, and that for electrons is the insulator's conduction edge less the channel's. By our own rule, the glass's valence edge passes over one filled level for every 20 anions, which in oxides usually puts it 0.2 to 0.7 eV under the highest, and with nitrogen can put it further. Its conduction edge passes over up to as many empty levels that are spread over fewer than ten atoms.", "notes_on_the_results": {"known_limit": "Against 12 measured cases on GaN and SiC, ten of this method's conduction edges were within about 0.8 eV, as often high as low. MgO's was about 3 eV too low, and that of an oxide of Al and Ti 1.5 eV too high. So a change in the barrier for electrons between insulators was no better than predicting none. "}, "run_times": ["r²SCAN and HSE06 on the channel's crystal (8 atoms): 8 s on 16 vCPUs (Intel Xeon).", "melt, quench and vibrations of the glass with PET-MAD, 6 runs (108 atoms): 1,523 to 1,794 s each on 4 vCPUs (AMD EPYC).", "r²SCAN relaxation of the glass in the DFT code, 6 runs (108 atoms): 120 to 545 s each on 16 vCPUs (AMD EPYC, Intel Xeon).", "levels of the glass in the DFT code, once with HSE06 and twice with dielectric-dependent PBE0, 6 runs (108 atoms): 301 to 599 s each on 16 vCPUs (AMD EPYC, Intel Xeon).", "melt and quench of the insulator on the channel with PET-MAD, 10 runs (282 atoms): 758 to 1,489 s each on 16 vCPUs (AMD EPYC, Intel Xeon).", "r²SCAN relaxation of the stack in the DFT code, 10 runs (378 atoms): 157 to 323 s each on 16 vCPUs (AMD EPYC, Intel Xeon)."]}